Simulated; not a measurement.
{"formula": "VO(SO4)·5H2O", "space_group": "Pmn2_1", "property": "effective masses", "method": {"name": "r²SCAN+U+rVV10 without spin–orbit coupling or phonons, as the bare bands' conductivity masses, averaged over each edge's carriers at 300 K", "program": "The DFT code and BoltzTraP2 26.3.1"}, "notes": ["A carrier's mass is the harmonic mean over directions.", "The distance to the next band is the least at one k-point, among the states within 0.1 eV of the edge.", "A density-of-states mass is that of one band with both spins which would hold as many carriers.", "The moments are held in their order, which a real crystal may have lost at 300 K. Another order, even of nearly the same energy, can halve or double a heavy mass.", "Values are capped at 50 mₑ. A heavier mass is only rough, and the interpolation's noise can make it far too light.", "These masses can depend strongly on the U, and with the same U two codes differed by a quarter in one of our tests. Real carriers in such a crystal may hop as small polarons, which are left out.", "Coordinates of k are in the reciprocal axes of the conventional cell.", "The remaining notes are on the crystal's structure and ground state.", "r²SCAN+U+rVV10 can choose the wrong magnetic order, or give one to a crystal that really has none.", "A U can give moments to a compound with one d electron that really has none, as it does the metal SrVO₃, and VO₂, whose ions really pair."], "caution": "Some of these results are doubtful; see the notes after them.", "values": {"electron_mass_mₑ": "over 50", "electron_masses_by_direction_mₑ": {"along c": 34, "along a": 36, "along b": "over 50"}, "electron_density_of_states_mass_mₑ": 19, "effective_density_of_conduction_states_at_300_K_per_cm3": 2.1e+21, "conduction_bottom_at": "near k = (0.28, 0.5, 0)", "distance_to_the_next_conduction_band_of_its_spin_eV": 0.0, "distance_to_the_conduction_bottom_of_the_other_spin_eV": 0.76, "hole_mass_mₑ": "over 50", "hole_masses_by_direction_mₑ": {"along b": 32, "along a": "over 50", "along c": "over 50"}, "hole_density_of_states_mass_mₑ": 18, "effective_density_of_valence_states_at_300_K_per_cm3": 2e+21, "valence_top_at": "zone-boundary point k = (0.5, 0.5, 0.5)", "distance_to_the_next_valence_band_of_its_spin_eV": 0.0, "distance_to_the_valence_top_of_the_other_spin_eV": 1.13}, "structure": {"cell": {"a": 7.227, "b": 9.188, "c": 5.984}, "sites": [["V", "2a", 0, 0.2135, -0.0122], ["H", "4b", 0.1084, 0.3193, 0.4061], ["H", "4b", 0.1562, 0.989, 0.1863], ["H", "4b", 0.1783, 0.4658, 0.989], ["H", "4b", 0.19, 0.8821, 0.6889], ["H", "4b", 0.2378, 0.6396, 0.3048], ["S", "2a", 0, 0.741, 0.0248], ["O", "2a", 0, 0.1628, 0.7338], ["O", "2a", 0, 0.3332, 0.3114], ["O", "2a", 0, 0.8193, 0.8099], ["O", "2a", 0, 0.8418, 0.2163], ["O", "4b", 0.1676, 0.6466, 0.0387], ["O", "4b", 0.1935, 0.0824, 0.1209], ["O", "4b", 0.2058, 0.3631, 0.9552]], "relaxed_in": "r²SCAN+U+rVV10 (U = 1 eV on V)", "starting_structure": "a calculated one from the Materials Project"}, "ground_state": {"method": "r²SCAN+U+rVV10", "program": "dft", "energy_above_hull_meV_per_atom": 1, "magnetic_order": "ferromagnetic", "kind_of_order_is_decided_in_this_method": false}, "notes_on_the_results": {"notes": ["Electrons, whose edge lies at a point near k = (0.28, 0.5, 0): 34.1 mₑ along c, 36.3 along a and 1600 along b, with a harmonic mean of 52. Their density-of-states mass, that of one band with both spins which would hold as many carriers as all their valleys do, is 19.4 mₑ. At the edge's own wavevector, the next band of its spin lies 0.03 eV higher. Among the states within 0.1 eV of the edge, that vertical distance falls to zero. The other spin's edge lies about 0.76 eV higher.", "Holes, whose edge lies at the zone-boundary point k = (0.5, 0.5, 0.5): 32.1 mₑ along b, 96 along a and 320 along c, with a harmonic mean of 67. Their density-of-states mass, that of one band with both spins which would hold as many carriers as all their valleys do, is 18.5 mₑ. Two bands of one spin meet at the edge, to within 5 meV. The other spin's edge lies about 1.13 eV lower.", "A check of the slopes at some points suggests that the interpolation makes the electrons about 8% too heavy.", "The remaining notes are on the crystal's structure and ground state.", "The magnetic order is undecided, since the lowest states are too close to rank with confidence."], "on_the_method": {"known_error": "We have no test on magnets or on crystals of molecules or on bands as narrow as its electrons' and holes', whose masses depend strongly on the functional and the U, and whose real carriers often hop as small polarons."}}, "run_times": {"this_property": ["r²SCAN+U+rVV10 single point with band energies, 4 runs (44 atoms, 96 k-points, spin-polarised): from 36 s (bands at 36 k-points) to 2.3 min (bands at 320 k-points) on 16 vCPUs (AMD EPYC), summing to 6.3 min.", "BoltzTraP2, band interpolation and Boltzmann transport (44 atoms, 6 bands, 138 irreducible k-points): 3 s on 4 vCPUs (AMD EPYC).", "Together these used 1.7 vCPU-hours."]}}